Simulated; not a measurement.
{"formula": "AgInS2", "space_group": "I-42d", "property": "self-trapping of a carrier as a small polaron", "of": {"carrier": "electron"}, "method": {"name": "r²SCAN supercell at one k-point, searched from several distortions in PBEsol, with the carrier's self-interaction avoided by taking its energy from an orbital of the distorted, neutral cell and its forces from a run with a twentieth of it", "program": "VASP 6.6.1, with our DFT code for the permittivities", "known_error": "In 34 cases in oxides and halides, of which only three were free holes, it agreed with measurement on whether a carrier traps itself."}, "notes": ["A starting distortion around a single atom was calculated for In, and for no other element.", "The remaining notes are on the crystal's structure and ground state.", "r²SCAN puts Cu's and Ag's filled d levels too high, so such a compound's gap is typically 0.6 to 1.1 eV too narrow, and can close."], "values": {"trapping_energy_eV": 0.0}, "structure": {"cell": {"a": 5.897, "c": 11.328}, "sites": [["Ag", "4a", 0, 0, 0], ["In", "4b", 0, 0, 0.5], ["S", "8d", 0.2618, 0.25, 0.125]], "relaxed_in": "r²SCAN", "starting_structure": "a measured one from the Crystallography Open Database"}, "ground_state": {"method": "r²SCAN", "program": "our DFT code", "energy_above_hull_meV_per_atom": 0, "magnetic_order": "none"}, "notes_on_the_results": {"notes": ["The supercell has 48 atoms, and its images lie 10.9 Å apart. In that cell, at one mean-value k-point, away from Γ, VASP relaxed two starting distortions with PBEsol, in which none bound the electron, and then the likeliest of them with r²SCAN. In r²SCAN, at that k-point, the undistorted cell's lowest empty orbital is 52% on S, 31% on In and 17% on Ag, counting only what lies within spheres about the atoms, which would miss much of it if it is s-like.", "No self-trapped electron was found. From the likeliest starting structure it spread too far to count as localised in both functionals, even when the forces that it exerts on the atoms were artificially increased. So the trapping energy is given as 0. A large polaron, wider than the cell, isn't ruled out."]}, "run_times": {"this_property": ["Our DFT code, r²SCAN single point (8 atoms, 75 k-points): 8 s on 4 vCPUs (Intel Xeon).", "Our DFT code, r²SCAN DFPT Γ-point phonons, permittivity and Born charges with their ground state (8 atoms, 147 k-points, further k-points of its own for the field's response): 46 s on 16 vCPUs (Intel Xeon).", "pydefect, finite-size charge corrections: 2 s on 4 vCPUs (AMD EPYC)."]}}